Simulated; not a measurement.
{"formula": "SrBi2O4", "space_group": "C2/m", "property": "surface energy and band edges", "of": {"face": "(2 0 1)", "termination": "Bi, with O at 0.50 Å beneath it as cut"}, "method": {"name": "r²SCAN+rVV10 on a slab, with HSE06 for the band edges that are marked so", "program": "dft", "known_error": "In our tests on ten faces, ionisation energies were on average 0.4 eV off in HSE06 and 0.8 in r²SCAN, and up to 1.1 and 1.7 too low (MgO), and seven faces' affinities 0.3 and 0.4 eV off on average, and up to 0.9 and 1.2; the surface energy is untested."}, "notes": ["Layers, chains or molecules can stay where the learned potential left them, with forces under the limit, so the outer atoms' moves are unsure.", "The cut parts a slightly buckled plane of atoms, and a face that ends in the whole plane can have very different values.", "The cut breaks 4.0 Sr–O (2.51 Å) bonds per nm², for the two new faces together.", "The slab is bare and stoichiometric. A learned potential (PET-OMat) chose its cut and starting positions, from which r²SCAN+rVV10 relaxed it, with its middle held. A reconstruction may have been missed.", "The remaining notes are on the crystal's structure and ground state.", "Without spin–orbit coupling, a wide gap in r²SCAN+rVV10 of an oxide of Bi is typically within about 10% of the measured edge of absorption.", "With spin–orbit coupling a gap in r²SCAN+rVV10 is usually too narrow, so it needn't be nearer the real one than the gap without."], "structure": {"cell": {"a": 19.22, "b": 4.328, "c": 5.991, "beta": 93.55}, "sites": [["Sr", "4i", 0.2349, 0, 0.2605], ["Bi", "4i", 0.101, 0, 0.812], ["Bi", "4i", 0.4248, 0, 0.7258], ["O", "4i", 0.0914, 0, 0.1713], ["O", "4i", 0.2056, 0, 0.8501], ["O", "4i", 0.3268, 0, 0.5764], ["O", "4i", 0.4057, 0, 0.074]], "relaxed_in": "r²SCAN+rVV10", "starting_structure": "a calculated one from the Materials Project", "slab": {"atoms": 70, "thickness_A": 24.7, "surface_cell": {"a": 4.33, "b": 11.83, "gamma": 79.5}}}, "values": {"surface_energy_J_per_m2": 0.43, "ionisation_energy_eV": 4.74, "electron_affinity_eV": 1.67, "ionisation_energy_hse06_eV": 5.18, "electron_affinity_hse06_eV": 1.45, "gap_at_face_eV": 3.07, "tensile_surface_stress_averaged_over_directions_N_per_m": 0.1, "outer_atoms_move_out_from_slab_middle_A": {"Bi": 0.02}}, "ground_state": {"method": "r²SCAN+rVV10", "program": "dft", "energy_above_hull_meV_per_atom": 0, "magnetic_order": "none"}, "notes_on_the_results": {"notes": ["The values leave out spin–orbit coupling, which takes the crystal's gap from 3.07 to 2.90 eV, and can move both band edges."]}, "run_times": {"this_property": ["The learned potential PET-OMat, first guess at the structure, which DFT may not use (14 atoms): 12 s on 4 vCPUs (AMD EPYC).", "The learned potential PET-OMat, screening and relaxations of candidate slabs, 3 runs (at most 128 atoms): from 76 s (1 face) to 3.0 min (15 faces) on 16 vCPUs, summing to 5.9 min.", "r²SCAN+rVV10 relaxation in a fixed cell, 6 runs (cell with vacuum): from 28 s (42 atoms, 12 k-points, 2 steps) to 17 min (56 atoms, 4 k-points, 8 steps) on 16 vCPUs, summing to 43 min.", "r²SCAN+rVV10 single point, 9 runs: from 14 s (28 atoms, 20 k-points, cell with vacuum) to 3.4 min (56 atoms, 10 k-points, cell with vacuum) on 16 vCPUs, summing to 12 min.", "r²SCAN+rVV10 single point, 3 runs: from 10 s (14 atoms, 50 k-points) to 22 s (28 atoms, 9 k-points, cell with vacuum) on 4 vCPUs (AMD EPYC), summing to 46 s.", "r²SCAN+rVV10 single point with band energies, 3 runs (cell with vacuum): from 47 s (42 atoms, 20 k-points, bands at 33 k-points) to 6.8 min (84 atoms, 10 k-points, bands at 16 k-points) on 16 vCPUs, summing to 13 min.", "r²SCAN+rVV10 single point with band energies, 2 runs (14 atoms, bands at 1 k-point): 10 s (25 k-points) and 13 s (35 k-points) on 4 vCPUs (AMD EPYC).", "HSE06 single point with band energies (14 atoms, 25 k-points, bands at 5 k-points): 65 s on 16 vCPUs (AMD EPYC).", "HSE06 single point, 3 runs (cell with vacuum): from 1.7 min (28 atoms, 9 k-points) to 54 min (56 atoms, 3 k-points) on 16 vCPUs (AMD EPYC), summing to 65 min.", "Together these used 37 vCPU-hours.", "These runs were for 3 cuts of its faces together."]}}